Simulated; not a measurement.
{"formula": "Y8RhAu2", "space_group": "C2/m", "property": "Bader charges", "method": {"name": "r²SCAN, with Bader's analysis of the density", "program": "our DFT code", "known_error": "In our tests on over 100 crystals, our DFT code's and VASP's mean charges of an element differed by 0.01 e in the median, and by about 0.3 e at most, in perchlorates, where our DFT code's match a calculation with all the electrons."}, "notes": ["Sites are numbered by element in the order of the structure's list, and are given only where an element's atoms differ by 0.05 e or more.", "A Bader charge is not an oxidation state: in a salt it's usually smaller, and in an alloy it also counts how the atoms share the space.", "Our own script averages the atoms' charges, and gives any maximum of the density on a bond between two like atoms of a non-metal or metalloid to those atoms.", "Electrons between the atoms, as in an electride, count as an atom's unless the density has a maximum there.", "The values leave out spin–orbit coupling."], "caution": "The crystal's structure or ground state is in some doubt; see the notes after the results.", "structure": {"cell": {"a": 17.551, "b": 5.142, "c": 6.808, "beta": 106.41}, "sites": [["Y", "4i", 0.0894, 0, 0.435], ["Y", "4i", 0.1621, 0, 0.9672], ["Y", "4i", 0.2984, 0, 0.6841], ["Y", "4i", 0.469, 0, 0.2091], ["Rh", "2a", 0, 0, 0], ["Au", "4i", 0.3131, 0, 0.2772]], "relaxed_in": "r²SCAN", "starting_structure": "a calculated one from the Alexandria database"}, "values": {"mean_charges_e": {"Y": 1.2, "Rh": -3.46, "Au": -3.07}, "charges_of_unlike_sites_e": {"Y1": 0.9, "Y2": 1.42, "Y3": 1.27, "Y4": 1.21}, "mean_basin_volumes_Å3": {"Y": 20.8, "Rh": 44.2, "Au": 42.1}}, "ground_state": {"method": "r²SCAN", "program": "our DFT code", "energy_above_hull_meV_per_atom": 55, "magnetic_order": "ferromagnetic", "kind_of_order_is_decided_in_this_method": false}, "notes_on_the_results": {"notes": ["The remaining notes are on the crystal's structure and ground state.", "The magnetic order is undecided, since the lowest states are too close to rank with confidence. DFT often gives a metal weak moments that the real one lacks, so this one's may not be real."]}, "run_times": {"this_property": ["Our DFT code, r²SCAN single point with Bader charges (11 atoms, 384 k-points, spin-polarised): 84 s on 16 vCPUs (AMD EPYC)."]}}